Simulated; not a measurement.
{"formula": "Nb5O12F", "space_group": "Pmma", "property": "refractive index and optical absorption", "method": {"name": "r²SCAN by independent particles, moved to HSE06's gap, without excitons, local fields, phonons or spin–orbit coupling", "program": "dft", "known_error": "In our tests on 54 crystals with direct gaps over 1.2 eV, it missed the refractive index measured below the gap by 3% on average, while Abbe numbers were about a quarter too high, and absorption near the edge was often only half the measured."}, "notes": ["The onsets share the error of HSE06's gap. In our tests on 25 oxides of early transition metals to which it gave 2 to 4 eV, HSE06 missed the measured gap, mostly an edge of absorption, by 0.4 eV on average, and was usually too wide.", "Coordinates of k are in the reciprocal axes of the conventional cell.", "The remaining notes are on the crystal's structure and ground state.", "The gap in r²SCAN is typically 20 to 30% too narrow, by our tests."], "structure": {"cell": {"a": 17.784, "b": 3.804, "c": 6.438}, "sites": [["Nb", "2e", 0.25, 0, 0.242], ["Nb", "4i", 0.0642, 0, 0.3102], ["Nb", "4i", 0.1433, 0, 0.7847], ["O", "2e", 0.25, 0, 0.8111], ["O", "2f", 0.25, 0.5, 0.1934], ["O", "4i", 0.0483, 0, 0.6191], ["O", "4i", 0.1459, 0, 0.0933], ["O", "4i", 0.1714, 0, 0.4632], ["O", "4j", 0.0583, 0.5, 0.2809], ["O", "4j", 0.1293, 0.5, 0.8003], ["F", "2a", 0, 0, 0]], "relaxed_in": "r²SCAN", "starting_structure": "a calculated one from the Materials Project"}, "values": {"refractive_index_at_long_wavelengths": 2.34, "electronic_permittivity": 5.49, "refractive_index_at_589_nm": 2.44, "refractive_index_at_589_nm_by_polarisation": {"along a": 2.32, "along b": 2.74, "along c": 2.24}, "birefringence_at_long_wavelengths": 0.414, "birefringence_at_589_nm": 0.494, "abbe_number": 18, "onset_of_direct_absorption_at_1_per_μm_eV": 3.92, "onset_above_band_gap_eV": 0.83, "onset_of_direct_absorption_at_10_per_μm_eV": 4.07, "direct_absorption_at_589_nm_per_μm": 0, "efficiency_of_an_ideal_solar_cell_0.5_μm_thick_by_direct_absorption_percent": 0.1}, "ground_state": {"method": "r²SCAN", "program": "dft", "energy_above_hull_meV_per_atom": 24, "magnetic_order": "none"}, "notes_on_the_results": {"notes": ["Every transition is moved up by 0.94 eV, which makes the least direct gap 3.81 eV, as in HSE06. The band gap in HSE06 is 3.09 eV, and without phonons nothing is absorbed between the two.", "The transition across r²SCAN's least direct gap, at the zone-boundary point k = (0, 0.5, 0), is forbidden or nearly so: its Kane energy 2|p|²/m is under 0.01 eV. The first transition at that point whose mean Kane energy is 1 eV or more lies 2.33 eV higher.", "Some polarisation reaches 1 per μm at 3.88 eV, and at 4.06 eV all of them do, a spread of 0.18 eV. By axis, it is first reached at 4.06 eV along a, 3.88 eV along b and 4.02 eV along c.", "Up to 11 eV, the mean ε₂, smoothed by 0.1 eV, has peaks of 9.1 at 5.4 eV and 5.1 at 9.6 eV.", "Sunlight (AM1.5G) offers 1.4 mA/cm² above the band gap of 3.09 eV, of which a film 500 nm thick on a mirror, with no reflection at its front, absorbs 0.0 by direct transitions. With only the radiative loss of a perfect absorber with that gap, a film's efficiency would be 0.1%. With so indirect a gap a real film also absorbs with a phonon's help, as silicon does, and could be far more efficient."]}, "run_times": {"this_property": ["HSE06 single point with band energies (36 atoms, 24 k-points, bands at 5 k-points): 45 s on 16 vCPUs (AMD EPYC).", "r²SCAN single point with independent-particle optics (36 atoms, 48 k-points, 24-point k-mesh for the optics, 292 bands, k·p interpolation between the k-points): 4.5 min on 4 vCPUs (AMD EPYC).", "r²SCAN single point with independent-particle optics (36 atoms, 48 k-points, 1 k-point for the optics, 104 empty bands): 63 s on 4 vCPUs (AMD EPYC).", "Together these used 34 vCPU-minutes."]}}